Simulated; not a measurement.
{"formula": "Zn5Ga2Al4", "space_group": "C2/m", "property": "orbital make-up of the electronic states", "method": {"name": "r²SCAN, with Löwdin's projections of the states", "program": "our DFT code", "known_error": "In our tests on 61 crystals, our DFT code and VASP agreed within 0.05 eV on a centre and 1 point on a share nine times in ten, but another choice of orbitals often changes a share by 10 to 60% of itself, and typically moves a centre by 0.1 eV, or by 0.3 for an early metal's d and 0.7 for a metal's p."}, "notes": ["Our DFT code projects the states on free atoms' orbitals, made orthogonal by Löwdin's method, and our own script averages over energy, so counts and shares are approximate.", "A shell's centre is the mean energy of the middle 80% of its filled states, over all its element's atoms, and its marks are the means around their 10% and 90% points. Its count includes its share of the bonds, so a formally empty shell has one too.", "In our tests against measurement (in arXiv:1505.05245 and arXiv:2007.11150), r²SCAN put the d states of Zn and Cd 1.6 to 3.2 eV too high.", "Energies are from the Fermi level, and states are counted down to −17 eV. A shell may have gaps between its marks, so its centre is a mean and needn't be a level. Weight in a distant band can pull a mark far out, and the centre too.", "Densities of states are of both spins, and are converged to about 5%, except beside narrow peaks and in dips. Those at the Fermi level are averaged over about 0.1 eV, so beside a steep edge they take in its tail.", "The rest of the states lies in shells that aren't named, such as most elements' outer s, or in no orbital, as between the atoms. Most metals' empty p shells aren't projected on, so their neighbours' counts and shares take in part of that weight."], "caution": "The crystal's structure or ground state is in some doubt; see the notes after the results.", "structure": {"cell": {"a": 22.138, "b": 2.729, "c": 6.238, "beta": 100.33}, "sites": [["Zn", "2a", 0, 0, 0], ["Zn", "4i", 0.2769, 0, 0.1766], ["Zn", "4i", 0.3244, 0, 0.8146], ["Ga", "4i", 0.4067, 0, 0.1733], ["Al", "4i", 0.1503, 0, 0.5152], ["Al", "4i", 0.4595, 0, 0.633]], "relaxed_in": "r²SCAN", "starting_structure": "a calculated one from the Alexandria database"}, "values": {"filled_shells": {"Zn 3d": {"electrons_per_atom": 10.0, "centre_eV": -7.78, "lower_mark_eV": -8.3, "upper_mark_eV": -7.3}, "Ga 4s": {"electrons_per_atom": 1.3, "centre_eV": -5.67, "lower_mark_eV": -10.0, "upper_mark_eV": -1.3}, "Ga 4p": {"electrons_per_atom": 2.3, "centre_eV": -3.81, "lower_mark_eV": -8.5, "upper_mark_eV": -0.6}, "Al 3p": {"electrons_per_atom": 2.4, "centre_eV": -3.98, "lower_mark_eV": -8.5, "upper_mark_eV": -0.8}}, "states_at_the_fermi_level_per_eV_per_atom": 0.31, "mean_states_per_eV_per_atom_in_ranges_from_the_fermi_level": {"−1.5 to 0 eV": 0.34, "−0.3 to 0 eV": 0.33, "0 to 0.3 eV": 0.3, "0 to 1.5 eV": 0.31}, "shares_at_the_fermi_level_percent": {"Al 3p": 33, "Ga 4p": 23, "Ga 4s": 5, "Zn 3d": 1, "the rest": 39}, "states_at_the_fermi_level_per_eV_per_atom_of_its_element": {"Zn 3d": 0.009, "Ga 4s": 0.078, "Ga 4p": 0.39, "Al 3p": 0.28}}, "ground_state": {"method": "r²SCAN", "program": "our DFT code", "energy_above_hull_meV_per_atom": 88, "magnetic_order": "none"}, "notes_on_the_results": {"notes": ["Within 1.5 eV of the Fermi level the density of states, per eV and atom and averaged over about 0.1 eV, is highest (0.36) at −0.30 eV. Within 1.5 eV of the Fermi level it is lowest (0.29) at +0.40 eV.", "The remaining notes are on the crystal's structure and ground state.", "The crystal's relaxation moved far from the starting structure.", "Started from a learned potential's guess instead, DFT relaxes the crystal into another form, with space group C2/m and 16.33 Å³ per atom, which is 13 meV per atom lower, and which the energy above the hull doesn't count."]}, "run_times": {"this_property": ["Our DFT code, r²SCAN single point with density of states (11 atoms, 1,014 k-points, 6,336-point k-mesh for the density of states): 92 s on 16 vCPUs (AMD EPYC)."]}}